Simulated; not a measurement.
{"formula": "MoCrB", "space_group": "Pnma", "property": "optical response and colour of a metal", "method": {"name": "r²SCAN", "program": "dft", "known_error": "In our tests on 21 metals, its reflectance near 633 nm missed the measured one by 4 percentage points in the median, but by 19 to 28 in copper, TiN and AuAl₂, and in an earlier test by 38 in VN."}, "notes": ["The spectrum is that of independent particles, without local fields or spin–orbit coupling. The free electrons' damping isn't calculated, but taken as 0.1 eV. The transitions between bands are smeared by 0.1 eV, and their lifetimes, which would smooth peaks and dips, are left out.", "A reflectance is a flat surface's at normal incidence, and the colour is that of its mirror reflection in daylight. They and ε are means over polarisations. The film is free-standing and has that mean ε, and the sunlight is AM1.5G. The sphere is far smaller than the wavelength, and a value for a range is a mean over photon energy.", "The lowest plasmon is taken as the first energy at which ε₁ rises through zero with an ε₂ under 2, or under 5 if that zero is sharp.", "The remaining notes are on the crystal's structure and ground state.", "r²SCAN puts the magnetic metals Cr, Fe and Co too low in energy beside many of their compounds, so one that has been made can seem unstable, most of all where that element is among its competing phases."], "structure": {"cell": {"a": 5.891, "b": 3.049, "c": 7.114}, "sites": [["Mo", "4c", 0.0319, 0.25, 0.1712], ["Cr", "4c", 0.138, 0.25, 0.5569], ["B", "4c", 0.2628, 0.25, 0.8591]], "relaxed_in": "r²SCAN", "starting_structure": "a calculated one from the Open Quantum Materials Database"}, "values": {"unscreened_plasma_energy_of_free_electrons_eV": 4.36, "least_unscreened_plasma_energy_over_polarisations_eV": 4.04, "polarisation_of_plasmon_and_onset": "along a", "lowest_plasmon_eV": null, "interband_onset_eV": null, "reflectance_percent": {"450 nm": 52, "550 nm": 54, "633 nm": 54, "650 nm": 55}, "permittivity_at_633_nm": {"ε1": 3.2, "ε2": 24}, "interband_ε2": {"0.5 eV": 117, "0.75 eV": 64, "1 eV": 47, "1.25 eV": 33, "1.5 eV": 27, "2 eV": 24, "3 eV": 21, "5 eV": 15}, "colour_CIELAB": {"L*": 79, "a*": 0, "b*": 2, "C*": 2}, "sunlight_absorbed_by_an_opaque_piece_percent": 38, "daylight_through_a_10_nm_film_percent": 18, "width_of_hyperbolic_range_eV": 0.0, "absorption_of_a_small_sphere_in_water_um2_per_um3": {"400 to 700 nm": 11, "700 to 1350 nm": 4.5}, "mean_interband_ε2_from_800_to_2500_nm": 51}, "ground_state": {"method": "r²SCAN", "program": "dft", "energy_above_hull_meV_per_atom": 35, "magnetic_order": "none"}, "notes_on_the_results": {"notes": ["The free electrons' plasma energy is 4.36 eV (4.9 along a, 4.0 along b and 4.1 along c). The plasmon is given for light polarised along a, where the crystal conducts best. That polarisation's ε₁ first rises through zero at 1.75 eV, but with an ε₂ of 24 that is too damped to count as a plasmon. That polarisation has no plasmon up to 24 eV.", "For light polarised along a, the ε₂ of the transitions between bands is already over 1 at 0.3 eV, the lowest energy that is looked at, so no onset is given.", "The absorption of a small sphere of it in water has no strong, clear peak between 0.5 and 5 eV, but rises to 35 μm² per μm³ by 5 eV. The sphere's plasmon needs ε₁ near −3.5 and a small ε₂.", "From 2.46 eV to 2.93 eV, ε₁ is negative for one polarisation and positive for another, and that is the widest of several such stretches. But to count as hyperbolic it has to be larger in size than ε₂ in both, and no such range is 0.05 eV wide. Within that stretch it comes nearest at 2.64 eV, where ε is 3.3 + 21i along a, 6.8 + 22i along b and −2.8 + 22i along c."]}, "run_times": {"this_property": ["r²SCAN single point with independent-particle optics (12 atoms, 420 k-points, 105-point k-mesh for the optics, 147 bands, k·p interpolation between the k-points): 87 s on 4 vCPUs (AMD EPYC)."]}}